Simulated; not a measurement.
{"property": "core-level binding energies and their shifts (XPS)", "surface": "amorphous Si₃N₄ with 4.3 NH₂ and 4.3 NH per nm²", "species": "Cl2 (chlorine), adsorbed whole. 1 of its Cl is bonded to 1 N of the surface. It accepts 1 hydrogen bond.", "structure_from": "r²SCAN+rVV10 in our DFT code relaxed it, after a search with a learned potential. It's the lowest structure found in which the adsorbate stays whole, and its reactions, which may lead lower, weren't searched for. In that functional it lies at -1.05 eV from the clean slab and the free adsorbate.", "series": ["Core levels after adsorption of chlorinating gases on amorphous Si₃N₄ with 4.3 NH₂ and 4.3 NH per nm², changing the gas"], "slab": "The slab was cut from a glass that learned NEP potentials quenched from the melt, and that r²SCAN+rVV10 relaxed to zero stress. Its lower part is held, and the cut bonds there are capped with H. The learned PET-MAD-S 1.6 annealed both the glass and the slab's top, and r²SCAN+rVV10 then chose among several forms. Here its cell has 31 Si, 46 N, 28 H and 2 Cl in all, on 1.16 nm², which makes 0.86 of the added species per nm². This is one patch of 1.2 nm² of one glass, whose sites differ from each other and from other patches'. Its top has tetrahedra that share an edge, which may be unusually reactive. The clean face is metastable, as a rearranged form of a slab of 105 atoms lies about 2.9 eV lower in r²SCAN+rVV10.", "definition": "A binding energy is the energy that takes one electron out of that atom's core shell, with the other electrons relaxed and the nuclei held, as in the main line of an X-ray photoelectron spectrum (XPS). It counts from the clean face's vacuum level, with the substrate's own lines held where they are on the clean face, as spectra are aligned in practice. A measured spectrum counts from the sample's Fermi level, and so lies several eV lower, so it's the distances between the lines here, the substrate's included, that compare with one. A shift is this line less the other, so that a positive one is a higher binding energy. Its initial-state part is the change in the depth of the shell's Kohn–Sham level without a hole, and its final-state part is the rest, which is negative where the hole is better screened. Satellites, multiplets and vibrations are left out.", "method": "Plane-wave PAW DFT in VASP 6.6.1, in r²SCAN, HSE06 and PBEsol, all on that one structure, with a cutoff of 450 eV, real-space projectors, Gaussian smearing of 0.05 eV, the Γ point, and the Coulomb kernel cut off across the vacuum. The PAW files are Si_GW, N_GW, H and Cl_GW. Each energy is the difference of two self-consistent total energies, with and without the hole (ΔSCF). The hole is spherical and has no spin, and the rest of the core is frozen. The runs have no spin. The electron leaves the slab. Our own classical correction turns the thin slab, with a hole in every cell, into a thick solid with one hole. It treats the hole as a charge in a layered dielectric (after Komsa and Pasquarello, Phys. Rev. Lett. 110, 095505, 2013), whose permittivity is the slab's own answer to a field in r²SCAN. With a hole the bands' fillings are held, with few or no empty bands, so VASP's warnings of too few bands and of their order are expected. The energy is minimised until a step gains under 3 meV, or for at most 16 steps (twice, if those still gain over 30), in PBEsol from the ground state's orbitals, and then in each other functional from the last one's. That aims at the state which grows out of the ground state, though where the hole pulls an empty level down, electrons can drift into it. Charges are Bader's, from critic2, and count the hole's own. They're only a rough guide to a shift, since a hole makes its atom's basin swell, and the border between two atoms of one element moves easily. So a species' gain of Bader electrons overstates what the hole draws from the slab, most of all where its atom is bonded to the surface. A bond here is a distance within about 0.4 Å of the sum of two covalent radii.", "scale": "The calculation gives only differences, so each functional is made to match one measured line of each element, which no shift depends on: Cl 2p3/2 at 207.39 eV in HCl gas (as given by Beach, 1985); N 1s at 405.52 eV in NH3 gas (as given by Jana and Herbert, 2023); Si 2p3/2 at 107.1 eV in SiH4 gas (our estimate from the 107.3 eV that Ozaki et al., 2016 give for Si 2p, which we take for the doublet's centre).", "known_errors": "Our lab check was on OH, water and small molecules on oxides, half of them on TiO₂. r²SCAN missed 14 measured shifts between two lines of one element in one sample by 0.30 eV on average, or 11% of their mean size (HSE06 by 0.31 eV and PBEsol by 0.29 eV), and by 1.1 at most, and had the right sign in 14 of the 14 of 0.2 eV or more. It missed 4 distances between lines of unlike elements by 0.34 eV on average, or 0.16% (HSE06 by 0.26 eV and PBEsol by 0.53 eV), and by 0.5 at most. That met our own marks. It had no case like this one, with such a species on this sort of substrate, so these values' errors may be larger. On the molecules by which we chose the PAW files, r²SCAN's shifts differed on average from those of all-electron PySCF, whose whole core relaxes, by 0.09 eV for Cl (3%; 7 molecules; 0.03 eV in the final-state part alone), 0.04 eV for N (1%; 8 molecules; 0.02 eV in the final-state part alone) and 0.18 eV for Si (7%; 6 molecules; 0.11 eV in the final-state part alone). In tests on a few insulators and semiconductors, a line moved by 0.03 eV on average and 0.16 at most with the holes twice as far apart, at the same coverage (21 holes, in PBEsol); by 0.03 eV on average and 0.10 at most with a thicker slab (9 holes, in PBEsol); by 0.01 eV on average and 0.08 at most with a finer k-mesh (15 holes, in PBEsol); by 0.03 eV on average and 0.13 at most with a cutoff of 600 eV and exact projectors (9 holes, in r²SCAN). Between our thin slabs of one compound, the distance of the substrate's own lines from each other varies by up to about 0.4 eV (0.7 in SrTiO₃). No shift of a surface species from a free molecule was checked against measurements, and such a one also has the error of the face's vacuum level. The lines are for this coverage, and include the field of the species in the other cells. In three PBEsol tests outside metals, a quarter of the coverage moved a line by 0.14 to 0.37 eV, or 14 to 27% of the species' change to the vacuum level. A line also depends on its structure: bonds 0.02 Å shorter moved one molecule's Hf 4f by 0.22 eV.", "substrate": {"about": "Its own lines are of a hole on one atom near the clean slab's middle, which is only 5 Å under its outermost atoms, moved by their initial-state shifts to the mean of that element's atoms there.", "binding_energy_eV": {"Si 2p3/2": {"r²SCAN": 105.23, "HSE06": 105.27, "PBEsol": 105.11}, "N 1s": {"r²SCAN": 401.02, "HSE06": 401.07, "PBEsol": 401.17}}, "standard_deviation_of_those_atoms'_levels_in_r²SCAN_eV": {"Si": 0.29, "N": 0.36}, "electronic_permittivity_in_the_slab's_middle_in_r²SCAN": 4.1, "change_of_the_vacuum_level_from_the_clean_face's_in_r²SCAN_eV": 0.88}, "lines": [{"line": "Cl 2p3/2", "atom": "Cl1", "which_is": "Cl in Cl2, bonded to Cl, and to N of the surface", "atoms_like_it_with_itself": 1, "bond_lengths_ang": {"Cl": [2.27], "surface N": [2.1]}, "height_over_the_clean_face's_outermost_heavy_atom_ang": -0.1, "rerun": "So r²SCAN and HSE06 were run again from r²SCAN's own ground state, which stops sooner, with less of that transfer, and those are the values here. Where a transfer is real, the first value may be the better one. PBEsol's correction for the images takes the new dipole too. At first r²SCAN gave 203.42 eV.", "doubt": "Its energy was slow to settle, probably as electrons drifted into a level that the hole pulls down. So every functional's value may include some or all of that transfer, and a measured line may be split, or lie higher. ", "binding_energy_eV": {"r²SCAN": 203.67, "HSE06": 203.88, "PBEsol": 203.59}, "shifts": [{"from": "free Cl2's Cl bonded to Cl", "eV": {"r²SCAN": -4.25, "HSE06": -4.02, "PBEsol": -4.32}, "initial-state_part_in_r²SCAN_eV": -1.81, "final-state_part_in_r²SCAN_eV": -2.44}], "in_r²SCAN": {"bader_charge_without_and_with_the_hole_e": [-0.02, 0.31], "species'_gain_of_bader_electrons_with_the_hole": 0.48, "correction_for_the_hole's_images_already_included_eV": 2.42}}, {"line": "Cl 2p3/2", "atom": "Cl2", "which_is": "Cl in Cl2, bonded to Cl", "atoms_like_it_with_itself": 1, "bond_lengths_ang": {"Cl": [2.27]}, "hydrogen_bonds": ["accepted from N, 2.34 Å from the H"], "height_over_the_clean_face's_outermost_heavy_atom_ang": 0.9, "doubt": "Its energy was slow to settle, probably as electrons drifted into a level that the hole pulls down. So every functional's value may include some or all of that transfer, and a measured line may be split, or lie higher. ", "binding_energy_eV": {"r²SCAN": 202.07, "HSE06": 202.09, "PBEsol": 202.16}, "shifts": [{"from": "free Cl2's Cl bonded to Cl", "eV": {"r²SCAN": -5.85, "HSE06": -5.8, "PBEsol": -5.75}, "initial-state_part_in_r²SCAN_eV": -3.31, "final-state_part_in_r²SCAN_eV": -2.54}], "in_r²SCAN": {"bader_charge_without_and_with_the_hole_e": [-0.39, 0.13], "species'_gain_of_bader_electrons_with_the_hole": 0.43, "correction_for_the_hole's_images_already_included_eV": 2.55}}, {"line": "N 1s", "atom": "N3", "which_is": "surface N bonded to 2 H and Si, and to Cl of the species", "atoms_like_it_with_itself": 1, "bond_lengths_ang": {"H": [1.02, 1.02], "Si": [1.8], "species Cl": [2.1]}, "height_over_the_clean_face's_outermost_heavy_atom_ang": -0.9, "binding_energy_eV": {"r²SCAN": 403.31, "HSE06": 403.27, "PBEsol": 403.31}, "shifts": [{"from": "the substrate's own line", "eV": {"r²SCAN": 2.29, "HSE06": 2.2, "PBEsol": 2.15}, "initial-state_part_in_r²SCAN_eV": 2.33, "final-state_part_in_r²SCAN_eV": -0.04}], "in_r²SCAN": {"bader_charge_without_and_with_the_hole_e": [-1.36, -1.35], "correction_for_the_hole's_images_already_included_eV": 2.45}}], "agreement_of_the_functionals": {"shifts_whose_sign_they_agree_on": 3, "shifts_whose_sign_they_disagree_on": 0, "their_mean_span": "0.18 eV, or 4% of the shifts' mean size"}, "clean_face's_top_atoms'_binding_energies_in_r²SCAN_eV": ["N bonded to 2 H and Si, 1.0 Å deep: 402.50", "N bonded to H and 2 Si, 2.2 Å deep: 401.38", "N bonded to 3 Si, 3.2 Å deep: 400.43", "N bonded to 3 Si, 3.0 Å deep: 401.13"], "structure": {"about": "In Å, with z along the outward normal. The atoms with lines are numbered, and the rest of the species and the slab's nearest atoms follow.", "cell_ang": [[10.728, 0.0, 0.0], [0.593, 10.854, 0.0], [0.0, 0.0, 20.0]], "atoms": ["Cl1 0.00 0.00 0.00", "Cl2 2.02 0.23 0.99", "N3 -1.92 -0.21 -0.84", "H -2.29 0.73 -0.81", "H -2.35 -0.80 -0.13", "Si -1.94 -0.96 -2.48", "H 3.10 1.81 -0.35", "N -1.16 -2.48 -2.22", "H 3.35 -1.59 -0.62", "N -1.09 0.17 -3.50", "N -3.61 -1.07 -2.94", "H -4.30 -1.88 -0.30", "H 1.90 -2.38 -0.42", "H 1.65 -1.14 -2.28", "N -3.00 1.86 -3.00", "N -2.57 -3.24 0.04", "N 2.79 -2.39 -0.88", "N 3.69 2.55 -0.72", "H -2.43 3.02 -0.11", "H -1.79 -3.23 0.68", "Si -4.10 0.57 -3.32", "Si -1.43 1.90 -3.67"]}, "run_times": ["the ground state of a slab in VASP, in PBEsol and then r²SCAN and then HSE06, with its answer to a field (107 atoms): 554 s on 16 vCPUs (AMD EPYC).", "a core hole of a slab in VASP, in PBEsol and then r²SCAN and then HSE06, 3 runs (107 atoms): 325 to 477 s each on 16 vCPUs (AMD EPYC, Intel Xeon).", "a core hole of a slab in VASP, in r²SCAN and then HSE06 (107 atoms): 570 s on 16 vCPUs (AMD EPYC)."]}